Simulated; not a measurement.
{"material": "amorphous Zn₈₀Si₂₀ oxide", "family": "amorphous oxide semiconductors", "design": {"base": "Zn", "second": "Si", "second_percent": 20, "third": null, "third_percent": 0, "fourth": null, "fourth_percent": 0}, "nominal_atomic_percent": {"O": 54.55, "Si": 9.09, "Zn": 36.36}, "method": "One cell of this glass, which learned potentials quenched from the melt and DFT then relaxed. One cell's values scatter about the glass's. Springs kept the hot anions from pairing. So fast a quench leaves more disorder than a real glass has, and the composition may really crystallise or unmix. VASP then calculated the cells in r²SCAN+rVV10 at one k-point, without spin. A cell counts as relaxed if no force is over 0.15 eV/Å. A learned potential proposes how the ions follow a strain or a field, and directions in which it slides are pinned. That can leave one cell's modulus a fifth too high. The moduli are Voigt's averages, an upper bound. Neighbours are counted within 1.32 times the cation's usual distance to its three nearest anions, and their means are over the cations. The mean bond length averages each kind of bond's median. The formation energy is from the elements' crystals and molecules, whose runs had their own cutoff and k-meshes, with no correction. The electrons' responses are plain r²SCAN's. ε∞ is from our DFT code, by perturbation theory on a 3×3×3 mesh, with the cells as VASP had relaxed them. The ions' part of κ is VASP's, with Born charges from a finite field at one k-point. The spectrum is VASP's, of independent electrons on a 3×3×3 mesh, with the empty bands raised by HSE06's shift. Tauc's line is fitted where α is 30,000 to 200,000 per cm, and no gap is given where it ends well below the cells' lowest transitions. The index is at 633 nm, from our DFT code's ε∞, with that spectrum's dispersion.", "check_against_measurements": {"summary": "Against measurements on dense films and bulk glasses of oxides and oxynitrides, this method's mean error, and its root-mean-square error in a change, were: density 1% low and 5% (45 cases); Young's modulus 18% low and 21% (29 cases); index 1% high and 3% (34 cases); dielectric constant κ 3% low and 37% (76 cases); Tauc gap 13% low and 23% (31 cases, and 1 with no value). Over amorphous materials of all sorts, they were 1% high and 2% for 50 bond lengths, and 1% high and 13% for 53 coordination numbers. No formation energy or thermal conductivity was compared. Those cases had ε∞ from VASP's finite field at one k-point, so the index and κ with our DFT code's ε∞ haven't been compared with measurements.", "properties": {"density": {"bar": "met", "least_change_taken_as_resolved": "12%"}, "Young's modulus": {"bar": "missed, with an error in a change of 21% (23% among films), against a bar of 11% and 64% for predicting no change", "least_change_taken_as_resolved": "26%"}, "refractive index": {"bar": "missed, with an error in a change of 4.1% among films, against a bar of 3.5% and 19% for predicting no change", "least_change_taken_as_resolved": "7%"}, "dielectric constant κ": {"bar": "missed, with an error in a change of 37% (45% among films), against a bar of 15% and 90% for predicting no change", "least_change_taken_as_resolved": "57%"}, "mean bond length": {"bar": "missed, with an error in a change of 2.7% among films, against a bar of 2% and 22% for predicting no change", "least_change_taken_as_resolved": "4%"}, "mean coordination number": {"bar": "missed, with an error in a change of 13% (15% among films), against a bar of 10% and 69% for predicting no change", "least_change_taken_as_resolved": "17%"}}}, "atoms_in_the_cell": {"O": 54, "Si": 9, "Zn": 36}, "density_g_per_cm3": 4.945, "youngs_modulus_gpa": 84.391, "mean_coordination": 4.311, "mean_bond_length_angstrom": 1.92, "formation_energy_ev_per_atom": -1.952, "static_dielectric_constant": 10.3, "refractive_index": 1.912, "bulk_modulus_gpa": 99.063, "shear_modulus_gpa": 31.072, "electronic_dielectric_constant": 3.545, "hse06_gap_between_levels_at_gamma_ev": 3.363, "failures": [], "structure_from_the_learned_potential": {"cubic_cell_side_angstrom": 10.544, "positions_angstrom": {"O": [[3.214, 8.708, 4.725], [6.244, 1.792, 6.721], [6.332, 7.916, 5.177], [6.783, 7.099, 1.681], [5.261, 1.434, 1.265], [10.279, 1.718, 3.888], [4.343, 6.131, 0.04], [4.595, 10.299, 6.724], [4.136, 5.98, 3.679], [8.638, 10.497, 5.045], [5.117, 3.616, 4.486], [0.552, 3.001, 8.9], [2.796, 0.132, 1.999], [0.094, 10.282, 1.878], [9.3, 7.467, 6.307], [0.463, 9.262, 4.861], [9.29, 8.357, 9.636], [2.494, 3.962, 4.019], [7.172, 6.764, 9.354], [7.725, 4.641, 6.38], [1.975, 9.478, 6.953], [9.702, 10.478, 8.107], [6.822, 9.811, 7.93], [7.745, 2.266, 4.031], [7.64, 9.451, 2.675], [1.486, 7.049, 5.825], [4.22, 8.983, 9.81], [3.227, 2.808, 10.36], [8.123, 1.511, 1.118], [0.797, 4.504, 6.732], [6.763, 9.411, 0.164], [2.588, 2.466, 7.297], [1.412, 0.096, 10.254], [1.272, 5.308, 1.029], [1.353, 2.468, 1.907], [9.615, 5.771, 8.73], [7.469, 5.747, 3.924], [9.218, 6.23, 0.602], [1.325, 7.642, 8.885], [4.545, 7.326, 7.655], [4.141, 3.878, 1.997], [5.178, 1.107, 8.955], [9.329, 2.296, 6.243], [7.021, 3.983, 0.666], [9.669, 3.403, 0.733], [2.524, 4.801, 8.633], [5.025, 8.798, 2.134], [8.131, 2.63, 9.171], [3.133, 1.14, 4.685], [5.394, 4.046, 8.81], [10.443, 4.98, 4.202], [9.934, 7.498, 2.868], [1.891, 8.387, 1.178], [5.661, 0.364, 3.946]], "Si": [[1.552, 9.983, 1.223], [8.966, 1.56, 4.842], [8.194, 2.909, 0.25], [6.602, 8.737, 1.638], [8.778, 6.829, 9.675], [1.649, 3.694, 7.863], [4.029, 4.389, 3.54], [1.809, 8.656, 5.525], [5.775, 0.474, 7.583]], "Zn": [[1.653, 1.905, 3.879], [4.056, 2.644, 8.563], [4.664, 8.385, 6.038], [4.304, 5.655, 8.552], [6.926, 9.634, 4.583], [2.999, 8.366, 8.442], [8.472, 6.26, 2.397], [9.598, 9.435, 6.435], [7.604, 6.558, 5.882], [4.991, 0.011, 0.031], [9.606, 1.851, 8.12], [5.32, 3.109, 0.261], [0.489, 7.087, 1.286], [3.01, 4.745, 0.416], [10.188, 6.929, 4.654], [9.578, 4.219, 5.84], [10.511, 4.748, 10.159], [8.167, 9.889, 9.346], [0.463, 9.333, 9.06], [3.774, 7.848, 0.828], [0.357, 6.66, 7.551], [6.252, 5.764, 0.255], [5.872, 8.235, 8.915], [3.4, 1.996, 1.721], [1.418, 2.055, 10.422], [5.803, 6.817, 3.56], [1.756, 5.269, 5.146], [7.032, 3.993, 4.561], [6.76, 1.167, 2.512], [3.949, 10.044, 3.467], [2.797, 0.641, 6.514], [9.978, 1.622, 1.913], [9.664, 9.392, 3.263], [5.03, 1.774, 5.086], [6.937, 3.475, 7.75], [0.762, 4.248, 2.59]]}}, "structure_relaxed_by_dft": {"cubic_cell_side_angstrom": 10.523, "positions_angstrom": {"O": [[3.182, 8.692, 4.692], [6.237, 1.803, 6.717], [6.296, 7.898, 5.16], [6.785, 7.085, 1.655], [5.278, 1.431, 1.278], [10.275, 1.683, 3.909], [4.331, 6.106, 0.053], [4.584, 10.272, 6.711], [4.121, 5.993, 3.637], [8.589, 10.494, 5.08], [5.111, 3.642, 4.508], [0.558, 3.018, 8.901], [2.818, 0.124, 1.966], [0.101, 10.211, 1.834], [9.253, 7.467, 6.299], [0.427, 9.25, 4.849], [9.257, 8.325, 9.532], [2.502, 3.943, 4.029], [7.137, 6.732, 9.297], [7.672, 4.651, 6.384], [1.957, 9.434, 6.944], [9.688, 10.496, 8.119], [6.832, 9.787, 7.895], [7.75, 2.284, 4.01], [7.661, 9.426, 2.689], [1.458, 7.024, 5.799], [4.232, 8.951, 9.801], [3.232, 2.797, 10.355], [8.153, 1.506, 1.124], [0.786, 4.475, 6.696], [6.782, 9.413, 0.166], [2.583, 2.433, 7.297], [1.446, 0.076, 10.206], [1.258, 5.285, 0.988], [1.328, 2.451, 1.896], [9.576, 5.729, 8.654], [7.48, 5.747, 3.908], [9.2, 6.229, 0.554], [1.324, 7.602, 8.89], [4.54, 7.304, 7.634], [4.149, 3.853, 2.009], [5.186, 1.085, 8.95], [9.296, 2.315, 6.251], [7.02, 3.993, 0.746], [9.658, 3.48, 0.821], [2.531, 4.79, 8.587], [5.046, 8.795, 2.135], [8.15, 2.69, 9.207], [3.118, 1.143, 4.665], [5.398, 4.034, 8.852], [10.38, 4.938, 4.171], [9.939, 7.446, 2.837], [1.918, 8.344, 1.184], [5.656, 0.377, 3.95]], "Si": [[1.576, 9.939, 1.198], [8.948, 1.562, 4.853], [8.203, 2.94, 0.312], [6.624, 8.725, 1.636], [8.748, 6.798, 9.598], [1.648, 3.682, 7.826], [4.021, 4.394, 3.544], [1.776, 8.633, 5.498], [5.774, 0.47, 7.563]], "Zn": [[1.662, 2.024, 3.895], [4.063, 2.621, 8.565], [4.622, 8.353, 6.011], [4.297, 5.64, 8.54], [6.906, 9.623, 4.599], [3.001, 8.333, 8.449], [8.468, 6.221, 2.355], [9.537, 9.427, 6.457], [7.544, 6.558, 5.894], [4.978, 0.003, 0.058], [9.58, 1.886, 8.122], [5.324, 3.113, 0.296], [0.495, 7.068, 1.229], [3.006, 4.728, 0.45], [10.093, 6.894, 4.635], [9.523, 4.235, 5.851], [10.508, 4.73, 10.079], [8.164, 9.905, 9.347], [0.47, 9.308, 9.017], [3.797, 7.813, 0.855], [0.363, 6.654, 7.526], [6.236, 5.742, 0.24], [5.877, 8.23, 8.881], [3.401, 1.986, 1.733], [1.438, 2.032, 10.394], [5.806, 6.809, 3.527], [1.701, 5.255, 5.085], [7.02, 4.003, 4.549], [6.769, 1.178, 2.525], [3.944, 10.05, 3.467], [2.781, 0.624, 6.492], [9.984, 1.551, 1.933], [9.661, 9.336, 3.248], [5.003, 1.79, 5.081], [6.928, 3.482, 7.764], [0.535, 4.211, 2.466]]}}, "run_times": ["melt and quench on the learned potential PET-MAD-S 1.6, 6 runs (99 atoms): 2,000 to 5,266 s each on 16 vCPUs (Intel Xeon).", "r²SCAN response to a field in our DFT code, 4 runs (99 atoms): 23 to 25 s each on one H100."]}